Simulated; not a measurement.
{"formula": "Sr2AgAs", "space_group": "Fm-3m", "property": "spin–orbit splittings at the band edges", "method": {"name": "r²SCAN with spin–orbit coupling", "program": "dft", "known_error": "In our tests on 11 semiconductors with no atom heavier than tellurium, r²SCAN's split-off energies were typically 5% under the measured ones (in Carrier and Wei, arXiv:cond-mat/0403409), while its gaps are usually too narrow, and its spin splittings have had only one test against measurement (Sakano et al., arXiv:1205.3005)."}, "notes": ["The bands, and so the gap, were made self-consistent with spin–orbit coupling, with no atom moved.", "The crystal has an inversion, which with time reversal keeps every level twofold, so no band's spins are split.", "Coordinates of k are in the reciprocal axes of the conventional cell."], "caution": "The crystal's structure or ground state is in some doubt; see the notes after the results.", "structure": {"cell": {"a": 7.607}, "sites": [["Sr", "8c", 0.25, 0.25, 0.25], ["Ag", "4a", 0, 0, 0], ["As", "4b", 0.5, 0.5, 0.5]], "relaxed_in": "r²SCAN+rVV10", "starting_structure": "a calculated one from the Alexandria database"}, "values": {"r²SCAN_gap_without_the_coupling_eV": 0.23, "r²SCAN_gap_with_the_coupling_eV": 0.23, "valence_top_at": "L", "conduction_bottom_at": "near k = (0.43, 0, 0)", "valence_spin_splitting_meV": 0, "valence_spin_splitting_coefficient_α_eV_Å": 0, "conduction_spin_splitting_meV": 0, "conduction_spin_splitting_coefficient_α_eV_Å": 0}, "ground_state": {"method": "r²SCAN+rVV10", "program": "dft", "energy_above_hull_meV_per_atom": 122, "magnetic_order": "none"}, "notes_on_the_results": {"notes": ["Without the coupling, neither edge is a threefold level that lies clear of the other bands, so no split-off energy is given.", "The remaining notes are on the crystal's structure and ground state.", "In r²SCAN+rVV10, a gap as narrow as this crystal's is often half the real one, or less."]}, "run_times": {"this_property": ["r²SCAN single point, 2 runs (4 atoms): 3 s (5×5×5 k-mesh) and 4 s (7×7×7 k-mesh) on 4 vCPUs (Intel Xeon).", "r²SCAN single point with band energies, 5 runs (4 atoms, 6×6×6 k-mesh): from 4 s to 8 s (both of those: bands at 38 k-points) on 4 vCPUs (Intel Xeon), summing to 28 s.", "r²SCAN+SOC single point with band energies (4 atoms, 5×5×5 k-mesh, with a search for the band edges over many further k-points): 12 s on 16 vCPUs (Intel Xeon).", "Together these used 5.5 vCPU-minutes."]}}